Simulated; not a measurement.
{"material": "amorphous Sb₃₃Ge₃₁S₃₆", "nominal_atomic_percent": {"Ge": 31.0, "S": 36.0, "Sb": 33.0}, "how_its_cells_were_made": "A learned potential (a NEP) cooled 6 melts of about 100 atoms (starting temperature 1200 K) at 0.7 K/ps, under 0.3 GPa, and another, PET-MAD, annealed them. VASP, in r²SCAN+rVV10 without spin, then relaxed each glass's atoms and volume at 0 K. The melts were cooled under a load, which was chosen to bring six trial glasses near their measured densities. So fast a quench leaves more disorder than a real glass has, and the composition may really crystallise or unmix.", "cell": "Number 1 of 6. One cell's values scatter about the glass's.", "atoms_in_the_cell": {"Ge": 30, "S": 35, "Sb": 32}, "structure": {"method": "A learned potential's quench, last relaxed in r²SCAN+rVV10 by our DFT code.", "cubic_cell_side_angstrom": 13.828, "positions_angstrom": {"Ge": [[1.69, 9.97, 11.52], [6.48, 5.21, 7.91], [0.4, 6.85, 13.1], [10.79, 0.89, 7.34], [7.72, 1.05, 12.93], [8.45, 4.15, 2.57], [3.96, 13.4, 6.41], [11.4, 5.0, 4.71], [11.86, 7.5, 13.19], [8.25, 8.23, 2.05], [10.69, 9.53, 8.05], [7.98, 11.69, 0.64], [3.09, 6.5, 1.93], [5.19, 11.72, 9.12], [11.91, 7.34, 3.81], [10.01, 12.32, 7.26], [11.44, 1.23, 3.48], [13.46, 9.82, 1.23], [8.66, 6.0, 0.86], [0.84, 6.36, 5.62], [2.66, 13.62, 4.34], [1.4, 8.97, 13.67], [9.92, 8.85, 3.88], [7.65, 4.9, 12.68], [9.86, 4.58, 7.07], [9.01, 12.14, 4.01], [5.91, 6.2, 3.78], [6.43, 6.52, 11.22], [2.72, 7.18, 4.27], [3.12, 12.65, 10.16]], "S": [[7.87, 9.49, 0.17], [5.16, 5.31, 9.77], [6.38, 8.35, 3.38], [6.68, 13.41, 8.63], [13.74, 4.39, 4.77], [0.87, 1.83, 11.22], [3.44, 0.89, 1.1], [8.56, 5.41, 9.03], [10.91, 5.91, 0.64], [12.21, 0.95, 9.06], [10.66, 3.55, 2.94], [7.19, 11.85, 2.76], [10.76, 10.91, 3.42], [11.82, 11.07, 6.81], [6.59, 12.9, 13.22], [11.5, 9.57, 0.18], [9.43, 0.45, 4.39], [9.48, 11.17, 9.15], [0.63, 13.05, 5.09], [3.03, 11.64, 12.17], [11.88, 4.91, 8.21], [12.92, 7.74, 5.9], [13.65, 12.9, 13.31], [5.26, 2.4, 4.1], [13.66, 7.93, 2.53], [4.39, 6.12, 5.41], [5.04, 5.29, 1.95], [5.91, 10.28, 10.72], [10.06, 12.41, 0.28], [1.63, 5.49, 7.47], [10.86, 7.59, 11.18], [7.74, 5.14, 4.52], [8.28, 11.52, 6.01], [12.18, 1.67, 5.77], [9.11, 2.29, 7.56]], "Sb": [[3.0, 8.08, 10.11], [9.33, 7.83, 6.39], [2.92, 12.39, 1.94], [6.6, 8.01, 7.35], [10.91, 0.05, 10.97], [6.93, 1.92, 2.26], [13.76, 12.44, 1.93], [1.31, 4.88, 0.77], [3.3, 1.42, 10.7], [6.38, 0.54, 6.1], [0.91, 12.22, 8.64], [5.93, 2.94, 13.55], [3.7, 8.99, 1.09], [12.58, 8.31, 9.54], [4.27, 7.22, 12.53], [7.62, 8.65, 9.98], [5.86, 2.35, 8.24], [3.04, 4.64, 12.26], [4.57, 10.76, 6.73], [0.32, 1.45, 13.57], [8.48, 1.59, 10.43], [1.01, 6.01, 10.65], [1.9, 9.84, 7.41], [2.97, 2.23, 3.12], [0.56, 10.54, 4.92], [3.08, 1.76, 7.84], [13.69, 3.59, 7.28], [13.2, 10.91, 10.7], [9.85, 0.96, 0.86], [3.17, 9.79, 3.92], [9.67, 4.17, 11.03], [11.46, 2.25, 12.73]]}}, "density": {"method": "The volume that VASP's r²SCAN+rVV10 gave after the learned potential's quench.", "known_error": "It was about 4% under the measured density in 32 chalcogenide glasses and films.", "g_per_cm3": 4.52}, "thermal_conductivity": {"method": "Calculated by the harmonic theory of Allen and Feldman, in r²SCAN+rVV10 without spin, by our plane-wave PAW DFT code. That relaxed the cell's atoms again at its volume, to 0.003 eV/Å, and found its force constants by perturbation theory, at 300 eV and Γ. They were interpolated to 4×4×4 wavevectors, with the long-ranged forces of the Born charges. A mode's diffusivity sums its couplings to the others by the heat flux, and we gave that sum's delta function a Gaussian's standard deviation of 0.5 meV, which is four spacings of the lower half of the modes. The modes have Bose–Einstein statistics, and the structure is frozen at every temperature. Anharmonicity, the long free paths of sound waves, any electrons' heat and a film's interfaces are left out.", "known_error": "It usually reads low, and it failed its check on changes. For about 35 chalcogenide glasses and films at room temperature, it gave a median of about 0.75 of the measured value, and 0.6 to 1.15 for eight in ten. Most bulk selenides read about 0.7, as did Ge₂Sb₂Te₅, the best-measured film, while one laboratory's films and two Te-rich glasses mostly read high. It followed the changes among bulk Ge–Ga–Se glasses, but among like tellurides it did worse than assuming none. Other temperatures are unchecked, and many such glasses soften or crystallise below 600 K.", "at_300_k_w_per_m_k": 0.18, "along_x_y_and_z_at_300_k_w_per_m_k": [0.156, 0.183, 0.203], "by_temperature_w_per_m_k": {"100 K": 0.158, "150 K": 0.171, "200 K": 0.176, "250 K": 0.179, "300 K": 0.18, "400 K": 0.182, "500 K": 0.183, "600 K": 0.183}}, "dielectric_response": {"method": "Perturbation theory in r²SCAN+rVV10 by our DFT code, on one shifted k-point, with the ions' part from the harmonic modes at Γ. One soft mode can dominate that part in a cell.", "known_error": "These weren't checked against measurements, and defect levels in a quenched cell's gap can inflate them. In 99 chalcogenide cells the electronic constant was a median 6% above that of a method in VASP, and the static one 9%. In this cell, the program warned that the k-points may be too few for this response.", "electronic_dielectric_constant": 15.0, "static_dielectric_constant": 26.1, "mean_born_charges_e": {"Ge": 1.73, "S": -2.24, "Sb": 0.82}}, "run_times": ["r²SCAN+rVV10 relaxation, perturbation theory with a field and Allen–Feldman sums in our DFT code (97 atoms): 735 s on 16 vCPUs (AMD EPYC)."]}